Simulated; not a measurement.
{"formula": "KBiGeO4", "space_group": "P2_1/m", "property": "spin–orbit splittings at the band edges", "method": {"name": "r²SCAN with spin–orbit coupling", "program": "dft", "known_error": "In our tests on 11 semiconductors with no atom heavier than tellurium, r²SCAN's split-off energies were typically 5% under the measured ones (in Carrier and Wei, arXiv:cond-mat/0403409), while its gaps are usually too narrow, and its spin splittings have had only one test against measurement (Sakano et al., arXiv:1205.3005)."}, "notes": ["The bands, and so the gap, were made self-consistent with spin–orbit coupling, with no atom moved.", "The crystal has an inversion, which with time reversal keeps every level twofold, so no band's spins are split.", "Coordinates of k are in the reciprocal axes of the conventional cell.", "The remaining notes are on the crystal's structure and ground state.", "With spin–orbit coupling a gap in r²SCAN is usually too narrow, so it needn't be nearer the real one than the gap without."], "values": {"r²SCAN_gap_without_the_coupling_eV": 3.49, "r²SCAN_gap_with_the_coupling_eV": 3.23, "valence_top_at": "near k = (0.48, 0.27, −0.52)", "conduction_bottom_at": "near k = (0.5, 0.31, 0)", "valence_spin_splitting_meV": 0, "valence_spin_splitting_coefficient_α_eV_Å": 0, "conduction_spin_splitting_meV": 0, "conduction_spin_splitting_coefficient_α_eV_Å": 0}, "structure": {"cell": {"a": 6.196, "b": 5.922, "c": 7.451, "beta": 113.8}, "sites": [["K", "2e", 0.1866, 0.25, 0.4571], ["Bi", "2e", 0.295, 0.25, 1.0149], ["Ge", "2e", 0.7669, 0.25, 0.8033], ["O", "2e", 0.9615, 0.25, 0.6895], ["O", "2e", 0.9717, 0.25, 0.0558], ["O", "4f", 0.4186, 0.5128, 0.237]], "relaxed_in": "r²SCAN", "starting_structure": "a calculated one from the Alexandria database"}, "ground_state": {"method": "r²SCAN", "program": "dft", "energy_above_hull_meV_per_atom": 41, "magnetic_order": "none"}, "notes_on_the_results": {"notes": ["Without the coupling, neither edge is a threefold level that lies clear of the other bands, so no split-off energy is given.", "The remaining notes are on the crystal's structure and ground state.", "Without spin–orbit coupling, a wide gap in r²SCAN of an oxide of Bi is typically within about 10% of the measured edge of absorption."]}, "run_times": {"this_property": ["r²SCAN+SOC single point with band energies (14 atoms, 36 k-points, with a search for the band edges over many further k-points): 16 s on 16 vCPUs (Intel Xeon)."]}}